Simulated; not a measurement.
{"formula": "LaCo2Ge2", "space_group": "I4/mmm", "property": "phonon-limited electrical resistivity", "method": {"name": "An attempt at harmonic phonons and their coupling to the electrons by linear response in r²SCAN, without spin–orbit coupling, and then at the Boltzmann equation, whose result our own script scales to the converged plasma energy", "program": "dft", "known_error": "In our tests it gave 0.35 to 1.6 times the measured resistivities of 37 compounds, and typically 0.85 times."}, "notes": ["By Drude's formula, the resistivity is scaled from the plasma energy on the Fermi surface's mesh to the converged one. The mean free path isn't scaled, and its change with the mesh isn't given. With an eighth of the points on the mesh for the Fermi surface, the resistivity comes out within 1%, and the wire's differs by under 1%. The full mesh's density of states is within 3% of the converged one. The phonons' own mesh wasn't refined. At q = (0.5, 0, 0.5) in the reciprocal axes of the cell that is given, where a distortion would double the primitive cell, the phonons are merely interpolated, so an instability there could be missed.", "The remaining notes are on the crystal's structure and ground state.", "r²SCAN can give a metal moments that are too large, or that the real one lacks, and can choose the wrong order."], "caution": "Some of these results are doubtful; see the notes after them.", "values": {"resistivity_300K_microohm_cm": null}, "structure": {"cell": {"a": 4.141, "c": 10.112}, "sites": [["La", "2a", 0, 0, 0], ["Co", "4d", 0, 0.5, 0.25], ["Ge", "4e", 0, 0, 0.3621]], "relaxed_in": "r²SCAN", "starting_structure": "a calculated one from the Materials Project"}, "ground_state": {"method": "r²SCAN", "program": "dft", "energy_above_hull_meV_per_atom": 0, "magnetic_order": "antiferromagnetic"}, "notes_on_the_results": {"notes": ["No value is given. The ground state has moments, which a run in PBEsol didn't keep, and this calculation is of the crystal without them.", "The run's numbers follow all the same. They may be far off.", "The DFT code relaxed the crystal again in r²SCAN, where its volume is 2.0% smaller and its cell's proportions change by 7%. Linear response gave its harmonic phonons and their coupling to the electrons, on a mesh that stands for a supercell 11 Å wide. The electrons' smearing of 0.4 eV, with which the phonons were calculated, can hide a weak charge-density wave. For the sums over the Fermi surface, the phonons and their coupling were interpolated onto a much denser mesh.", "By the Boltzmann equation, phonons give a perfect crystal 19.8 μΩ cm at 300 K, as the inverse of its mean conductivity. It is 30.3 in the plane of a and b, and 11.7 along c.", "Carriers, in r²SCAN: a plasma energy of 3.81 eV, 0.54 states per eV per atom at the Fermi level, and a root mean square speed of 0.42 × 10⁶ m/s. The plasma energy is a root mean square over directions. It is 2.95 in the plane of a and b, and 5.11 along c. The density of states is averaged over much less than 0.1 eV, and a mean over that range differs from it.", "Scattering: λ = 0.23, and λ_tr = 0.26 with each collision counted by how much it turns the current. Half of λ_tr comes from phonons under 15.2 meV. The lifetime, by Drude's formula, is 17.0 fs.", "In μΩ cm, the resistivity is 1207 λ_tr over the square of the plasma energy in eV, times 0.96 for how fully 300 K excites the phonons, and times 0.96 for the rest: the current favours the states that scatter least, and the bands change within kT of the Fermi level. With only the temperature and the phonons' excitation changed, as in Ziman's formula, it rises by 0.361% per K at 300 K, and falls to 3.22 μΩ cm at 77 K, where that formula errs high. Half of the resistivity at 77 K comes from phonons under 12.4 meV.", "The mean free path, weighted by the current, is 8.22 nm. A square wire 8 nm wide along c, the best of three directions at right angles, would have 18.5 μΩ cm, if its walls scatter every electron diffusely. Wires in other directions may differ: in our two tests on cubic metals, they gave up to 7% more in NiAl, and about twice as much in ReO₃.", "The remaining notes are on the crystal's structure and ground state.", "In its magnetic order, a distortion strains the crystal by up to 1.2%, which is averaged out in the structure that is given."]}, "run_times": {"this_property": ["r²SCAN single point, 2 runs (5 atoms): 4 s (128 k-points) and 9 s (1,125 k-points) on 4 vCPUs.", "r²SCAN relaxation (5 atoms, 512 k-points, 6 steps): 11 s on 4 vCPUs (AMD EPYC).", "r²SCAN DFPT electron–phonon coupling with its ground state, Boltzmann resistivity and Eliashberg equations (5 atoms, 432 k-points, 16-point q-mesh, 8,192-point fine k- and q-mesh): 89 min on 16 vCPUs (Intel Xeon).", "Together these used 24 vCPU-hours."]}}